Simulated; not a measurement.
{"title": "Diffusion of Bi through IrAl, by Al vacancies", "series": ["Bi in intermetallic compounds, on a host atom's site", "Guests in IrAl, on the Al site"], "method": "Plane-wave PAW DFT in our DFT code, in a neutral periodic cell of the ideal crystal, of fixed size, at 0 K, with no zero-point energy or spin–orbit coupling. The learned potential PET-OMat-S 1.0 proposed starting structures, and gives none of the values. r²SCAN relaxed them with quicker settings: a 2×2×2 k-mesh, a smearing of 0.2 eV, coarser grids, larger cores for a host's late metals, and plane waves that fade out around 390 eV. r²SCAN's energies are single points at those structures, on a 5×5×5 mesh (interpolated from a coarser one) with that cutoff at 570 eV and a search for lower electronic and magnetic states, and are extrapolated from a smearing of 0.1 eV to none. PBEsol, RPBE and optB86b-vdW gave single points on the coarse mesh, with spin only where r²SCAN has moments and with those structures stretched to each one's own lattice, and take r²SCAN's correction for the mesh. As a second code, VASP repeated r²SCAN's single points on the coarse mesh, at 600 eV and with its own PAW datasets, and takes the same correction. It's left out where its run seems to have lost the guest's moment, or didn't converge.", "search": "The potential found 7 forms and tried 47 paths between them. r²SCAN then made 8 relaxations, screened the saddles that could matter by single points, and made 2 climbing-image elastic bands, from bent starts. No saddle's vibrations were calculated. The search allows one vacancy, within 5.4 Å of the guest, and at most one host atom on a wrong site, so it leaves out clusters of vacancies. This is diffusion through the perfect lattice, while in a real film grain boundaries are often much faster.", "definitions": "The migration barrier is the highest saddle of the lowest path found on which the guest can travel without end, over the defect's lowest form. The pair has to travel as a whole, so the vacancy must also get round the guest, or leave it and come back. A binding energy is positive where the two attract. The activation energies are the highest saddle over the lone guest on its site, with and without the cost of making the vacancy, and hold at low temperature while few guests are paired. But where a vacancy costs less than the binding energy, most guests on these sites are paired in equilibrium, so the one with equilibrium vacancies counts from the pair, and equals the migration barrier. Clusters aren't allowed for. A guest that prefers another sort of site has to pay that difference too. A removed host atom joins its own pure element (face-centred cubic Ir; face-centred cubic Al), so energies for different sites aren't for one equilibrium. A relaxation volume is by how much the defect would swell a free crystal, and directions are on the conventional cell's three axes.", "known_errors": "Against measurements, the main method's activation energies with equilibrium vacancies, taken at a pure element's chemical potential or midway between the two and not at these records' narrower limits, were 51% off on average (2.25 eV, and at worst 101% too high, for Mo in MoSi₂) for 10 cases in TiC, ZrC, NbC, NiAl, MoSi₂, TiSi₂, CoSi₂ and TiN, and 9 were too high. That misses our mark for the values. The other functionals erred alike. The cell's size and the search's limits explain a part. The rest, which wasn't tested, is probably that real samples are off stoichiometry, and diffuse by clusters of defects or along boundaries. So diffusion in a real film may be many decades faster. The barrier wasn't checked apart from the other terms. In tests, a final mesh 1.6 times as dense moved 9 barriers by 0.01 eV on average (0.4% of their size, and 0.03 eV at most), and 21 vacancies' formation energies by 0.03 eV on average (1.4% of their size, and 0.13 eV at most). Cells of twice the size moved 14 barriers by 0.09 eV on average (3.0% of their size, and 0.39 eV at most), and 12 vacancies' formation energies by 0.07 eV on average (2.3% of their size, and 0.29 eV at most). VASP in our DFT code's place moved 7 barriers by 0.01 eV on average (0.3% of their size, and 0.02 eV at most), and 4 vacancies' formation energies by 0.01 eV on average (0.3% of their size, and 0.02 eV at most). The search can miss a lower path or form. Of 53 routes that a test searched again, twice as hard and with other potentials, 4 ended with a saddle or a resting form over 0.1 eV lower, and 2 with one that much higher, by up to 23% of the barrier. Binding energies are less sure in proportion. The denser mesh moved 7 of them by 0.03 eV on average (9% of their size, and 0.06 eV at most), and the larger cells moved 10 by 0.04 eV (10%, and 0.14 eV at most).", "doubts": ["Some of these results are doubtful; see the notes after them."], "host": {"name": "IrAl", "structure": "CsCl type", "space_group": "Pm-3m (221)", "r²SCAN lattice constants, Å": [2.994, 2.994, 2.994], "r²SCAN bulk modulus, GPa": 250, "supercell": "108 sites, at least 12.7 Å from their images", "formation energy, eV per atom": {"r²SCAN": -1.04, "PBEsol": -0.93, "RPBE": -0.92, "optB86b-vdW": -0.93, "r²SCAN in VASP": -1.04}, "r²SCAN mean Bader charges, e": {"Ir": -2.33, "Al": 2.33}}, "values": {"migration barrier, eV": {"r²SCAN": 2.13, "PBEsol": 2.03, "RPBE": 1.8, "optB86b-vdW": 1.81, "r²SCAN in VASP": 2.11}, "vacancy's formation energy, eV": {"against pure Al": {"r²SCAN": 1.37, "PBEsol": 1.52, "RPBE": 1.24, "optB86b-vdW": 1.32, "r²SCAN in VASP": 1.41}}, "binding energy of the lowest pair, eV": {"r²SCAN": 0.86, "PBEsol": 0.66, "RPBE": 0.57, "optB86b-vdW": 0.57, "r²SCAN in VASP": 0.86}, "activation energy at a fixed concentration of vacancies, eV": {"r²SCAN": 1.26, "PBEsol": 1.37, "RPBE": 1.24, "optB86b-vdW": 1.24, "r²SCAN in VASP": 1.25}, "r²SCAN binding energy of a pair 5.19 Å apart, partly with the quicker settings, eV": 0.18, "the path's highest hop that moves the guest": {"in which": "the guest moves 2.68 Å", "its top over the lowest pair, eV": {"r²SCAN": 1.25, "PBEsol": 1.21, "RPBE": 0.99, "optB86b-vdW": 1.02, "r²SCAN in VASP": 1.24}}, "directions": "That barrier is for travel in all three dimensions.", "agreement": "r²SCAN, PBEsol, RPBE and optB86b-vdW put the migration barrier from 1.80 to 2.13 eV, a spread of 15% of r²SCAN's value."}, "rates": {"about": "Each is log₁₀ of a rate in s⁻¹, as ν exp(−E/kT) with that functional's energy. ν is 6.8 THz, the frequency in a sine-shaped well of the limiting hop's r²SCAN height, length and mass. That leaves out the entropy and the number of equivalent hops, which can add two or more decades, and an error of 0.1 eV is 0.75 decades at 400 °C.", "one pair's passages over the highest saddle": {"100 °C": {"r²SCAN": -15.9, "PBEsol": -14.6, "RPBE": -11.5, "optB86b-vdW": -11.6}, "400 °C": {"r²SCAN": -3.1, "PBEsol": -2.4, "RPBE": -0.7, "optB86b-vdW": -0.7}, "800 °C": {"r²SCAN": 2.8, "PBEsol": 3.3, "RPBE": 4.4, "optB86b-vdW": 4.3}}}, "the lowest form, in r²SCAN": {"form": "The guest is on a site of Al, 0.16 Å from its centre. Empty site: Al (2.8 Å from the guest).", "guest's nearest atoms' distances, Å": {"Ir": [2.64, 2.64, 2.64, 2.64, 2.74, 2.74, 2.74, 2.74], "Al": [3.06, 3.07, 3.07, 3.07, 3.19]}, "guest's Bader charge, e": 0.78, "guest's Bader volume, Å³": 15.6, "guest's moment, μB": 0.0, "relaxation volume, Å³": 6.7, "atoms around the guest (x y z from it, Å)": "Ir -1.38 1.59 1.59; Ir -1.38 1.59 -1.59; Ir -1.38 -1.59 1.59; Ir -1.38 -1.59 -1.59; Ir 1.68 -1.53 1.53; Ir 1.68 -1.53 -1.53; Ir 1.68 1.53 -1.53; Ir 1.68 1.53 1.53; Al 0.14 0.00 3.06; Al 0.14 3.06 0.00; Al 0.14 0.00 -3.06; Al 0.14 -3.06 0.00; Al 3.19 0.00 0.00"}, "the highest saddle, in r²SCAN": {"on a hop in which": "an atom of Al moves 2.89 Å", "that atom's nearest atoms' distances, Å": {"Ir": [2.35, 2.35, 2.36, 2.37], "Bi": [2.9]}, "guest's nearest atoms' distances, Å": {"Ir": [2.67, 2.67, 2.68, 2.68, 2.73, 2.73, 2.8, 2.8], "Al": [2.9, 2.92, 3.1, 3.15, 3.15, 3.18]}, "guest's Bader charge, e": 0.7, "guest's Bader volume, Å³": 15.8, "guest's moment, μB": 0.0, "relaxation volume, Å³": 13.9, "atoms around the guest (x y z from it, Å)": "Ir -1.34 1.64 -1.63; Ir -1.34 1.64 1.63; Ir -1.28 -1.44 1.87; Ir -1.27 -1.44 -1.88; Ir 1.70 -1.44 -1.59; Ir 1.70 -1.44 1.59; Ir 1.70 1.61 -1.53; Ir 1.70 1.61 1.53; Al -2.66 -1.15 0.00; Al 0.02 -2.92 0.00; Al 0.15 3.10 0.00; Al 0.19 0.11 -3.14; Al 0.19 0.11 3.14; Al 3.18 0.07 0.00"}, "path": {"about": "Energies here are r²SCAN's with the quicker settings, over form A, which is the lowest with the final ones. These hops can be repeated without end, and each round advances the guest by 2.12 Å along [1 1 0] on average.", "forms": {"A": {"energy, eV": 0.0, "form": "The guest is on a site of Al, 0.16 Å from its centre. Empty site: Al (2.8 Å from the guest)."}, "B": {"energy, eV": 0.62, "form": "The guest is on a site of Al, 0.02 Å from its centre. Empty site: Al (4.2 Å from the guest)."}}, "hops": [{"from": "A", "to": "B", "in which": "an atom of Al moves 2.89 Å", "top, eV": 2.14}, {"from": "B", "to": "A", "in which": "an atom of Al moves 2.89 Å", "top, eV": 2.14}, {"from": "A", "to": "A", "in which": "the guest moves 2.68 Å", "top, eV": 1.28}]}, "notes_on_the_results": {"doubts": ["In r²SCAN this ideal crystal would gain by forming vacancies at any chemical potentials, so a real one probably differs from it, and nothing is given for an equilibrium.", "A host atom's hop limits the path, and atoms can take wrong sites well under its top. Cycles with two host atoms on wrong sites weren't tried, so the barrier is an upper bound."]}, "run_times": ["r²SCAN relaxation of the perfect supercell, in our DFT code (108 atoms): 48 s on 16 vCPUs (AMD EPYC).", "r²SCAN single points at the full cutoff, on the fine mesh with a search for lower electronic states, and on the coarse mesh, in our DFT code, 6 runs (107 to 108 atoms): 36 to 50 s each on one H100.", "single points in PBEsol, RPBE, optB86b-vdW, in our DFT code, 4 runs (107 to 108 atoms): 11 to 21 s each on one H100.", "relaxations of a reference crystal or molecule in each functional, in our DFT code, 8 runs (1 to 6 atoms): 6 to 101 s each on 8 vCPUs (AMD EPYC, AMD EPYC 9755).", "a search for forms and paths with the learned potential PET-OMat-S 1.0, which only proposes structures (107 atoms): 335 s on 8 vCPUs (Intel Xeon).", "a stretch of the search for the lowest path, which is many r²SCAN relaxations and elastic bands, in our DFT code (107 atoms): 43 s on one H100.", "a search for single sites' forms with the learned potential PET-OMat-S 1.0, which only proposes structures, 2 runs (107 to 108 atoms): 27 to 178 s each on 4 vCPUs (AMD EPYC, Intel Xeon).", "r²SCAN relaxations of one site, in our DFT code, 2 runs (107 to 108 atoms): 51 to 69 s each on 8 vCPUs (AMD EPYC, AMD EPYC 9755)."]}